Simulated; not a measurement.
{"formula": "K2AuP", "space_group": "Cmcm", "property": "electric field gradients and quadrupole couplings", "method": {"name": "r²SCAN+rVV10", "program": "dft", "known_error": "These runs use's own PAW data, which differ from the ground state's."}, "notes": ["The gradients are for atoms at rest. Vzz is the tensor's principal value of largest size. A coupling is the size of eQVzz/h, for the isotope's tabulated quadrupole moment Q (Stone, IAEA, INDC(NDS)-0833, 2021).", "Spin–orbit coupling is left out, which can move the gradients at and beside Au. In our tests it moved some heavy elements' by next to nothing, and Bi's in Bi₂Se₃ by over half.", "The remaining notes are on the crystal's structure and ground state.", "The gap in r²SCAN+rVV10 is typically 20 to 30% too narrow, by our tests."], "caution": "Some of these results are doubtful; see the notes after them.", "values": {"sites": {"K": {"Vzz_1e21_V_per_m2": -1.22, "asymmetry": 0.86, "isotope": "39K", "quadrupole_coupling_size_MHz": 1.78, "highest_NQR_line_MHz": 0.992}, "Au": {"Vzz_1e21_V_per_m2": -57.4, "asymmetry": 0.14, "Vzz_axis": "towards a neighbouring P", "isotope": "197Au", "quadrupole_coupling_size_MHz": 759, "highest_NQR_line_MHz": 381}, "P": {"Vzz_1e21_V_per_m2": -3.77, "asymmetry": 0.21}}}, "structure": {"cell": {"a": 9.68, "b": 7.396, "c": 6.086}, "sites": [["K", "8g", 0.1716, 0.3541, 0.25], ["Au", "4a", 0, 0, 0], ["P", "4c", 0, 0.7485, 0.25]], "relaxed_in": "r²SCAN+rVV10", "starting_structure": "a measured one from the Crystallography Open Database"}, "ground_state": {"method": "r²SCAN+rVV10", "program": "dft", "energy_above_hull_meV_per_atom": 0, "magnetic_order": "none"}, "notes_on_the_results": {"notes": ["Among the atoms of Au, Vzz lies along 2 different directions.", "By Löwdin's projections in the DFT code, Au's d orbitals hold 9.72 electrons, and dxy + dx²−y² − (dxz + dyz)/2 − dz² is +0.20, with z along the axis of Vzz. These counts move charge from anions to cations, so they compare only between sites with like neighbours, and to about 0.03 electron. A positive imbalance makes Vzz more positive, but uneven p orbitals, which aren't counted, often outweigh it.", "The gradient at Au is less sure than the known error says. Those of linear gold(I) were 11 to 38% too small, and those of square-planar gold(III) up to 1.9 mm/s off, most of all where the measured one is near zero.", "Where the asymmetry is near 1, Vzz's sign and axis say little."]}, "run_times": {"this_property": ["r²SCAN+rVV10 single point with electric field gradients (8 atoms, 180 k-points): 31 s on 4 vCPUs (Intel Xeon).", "r²SCAN+rVV10 single point (8 atoms, 180 k-points): 18 s on 4 vCPUs (AMD EPYC).", "Together these used 3.3 vCPU-minutes."]}}